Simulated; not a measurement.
{"material": "WC on β-Ga₂O₃(001)", "family": "contacts to zinc oxide and gallium oxide", "design": {"semiconductor": "beta-Ga2O3", "face": "(001)", "contact": "WC"}, "name": "WC on β-Ga₂O₃(001)", "semiconductor": "beta-Ga2O3", "semiconductor_face": "(001)", "contact": "WC", "contact_structure": "WC type", "contact_space_group": "P-6m2", "spin": "none, so any magnetic order is left out", "terminating_element": null, "segregated_element": null, "method": "Periodic cells of alternating semiconductor and contact, each with two interfaces and its own orientation of the contact, which takes the strain. The learned potential PET-MAD chose each cell's endings and arrangement. The DFT code then relaxed all but the semiconductor's middle in r²SCAN (PAW, 480 eV). A barrier joins r²SCAN's Fermi level to the bulk's HSE06 band edges through the electrostatic potential in that middle. It and the interface energy are means of the cell's two interfaces. The interface energy is against the bulk semiconductor and the strained contact, whose strain energy is the learned potential's, at the chemical potentials given, which are in the middle of any range that is left free, and against the pure element for any added atoms. That with no reservoir has each cell at the potentials that favour it least, of those that the two crystals allow. A relaxation has settled once its forces are under 0.12 eV/Å and the next step promises under 0.03 eV, or once they are under 0.35 eV/Å and two steps have gained under 0.03 eV.", "check_against_measurements": {"summary": "This method failed its comparison with measurements on such contacts. Against published electron barriers of 28 contacts on ZnO and β-Ga₂O₃, it was 0.57 eV off (root mean square), and 0.28 eV too low on average. The difference between two contacts was 0.75 eV off, which is worse than the 0.25 eV of predicting none, as it makes barriers vary with the metal far more than measured ones do. Compounds and interface energies are unchecked. That comparison came before the search was made to favour stoichiometric faces, and a rerun of most of its cases was still worse than predicting none. The calculated gaps of ZnO and β-Ga₂O₃ are only 2.50 and 4.19 eV, against a measured 3.35 (as quoted in Allen's thesis, University of Canterbury, 2008) and 4.88 (as quoted by Mock et al., Physical Review B 96, 245205, 2017), so hole barriers are probably too low. So these values are this method's, and aren't known to be a real contact's.", "properties": {}}, "notes": ["with one cell, the barrier is that of the arrangement found, and another search could give a different one", "every interface is clean and at 0 K; the search lets the outer 3 to 4 Å of each crystal mix, which for a reactive metal can take up most or all of the contact, as that may be only 11 Å thick", "the search is short and can miss the lowest arrangement, and the barriers have no image lowering or band bending", "the k-mesh is shifted to leave out the zone's centre, so states at a band's very edge aren't sampled; a negative barrier means that the Fermi level lies in the band, and its size is rough", "in choosing the cells, any more or less O than a stoichiometric face has was priced at whichever end of the semiconductor's range of chemical potentials favours it least"], "caution": "Some of these results are doubtful; see the notes after them.", "electron_barrier_eV": 0.67, "hole_barrier_eV": 3.52, "hse06_band_gap_eV": 4.19, "interface_energy_J_per_m2": 2.85, "interface_energy_with_no_reservoir_J_per_m2": 2.95, "values_are": "means over the cells", "cells_without_a_result": 0, "barrier_standard_error_eV": 0.27, "barrier_standard_error_is": "from the 0.27 eV by which such a contact's cells usually scatter", "chemical_potentials_against_the_elements_eV": {"Ga": -2.61, "O": -1.74, "W": -0.23, "C": -0.23}, "cells": [{"contact_face": "(10-10)", "contact_strains_percent": [1.4, -1.2], "area_angstrom2": 74.5, "formula": "C50Ga64O96W54", "electron_barrier_eV": 0.67, "hole_barrier_eV": 3.52, "interface_energy_J_per_m2": 2.85, "rough_electron_barriers_at_the_semiconductors_upper_and_lower_faces_from_the_field_in_its_middle_eV": [0.58, 0.76], "k_mesh": [4, 2, 1], "largest_force_eV_per_angstrom": 0.171, "relaxation_settled": true, "thickest_mixed_layer_angstrom": 0.0, "contact_atoms": 104, "contact_atoms_over_3.6_angstrom_from_the_semiconductors": 71, "structure_from_the_learned_potential": {"lattice_angstrom": [[-1.519, 6.128, 0.0], [-12.153, 0.0, 0.0], [4.464, -1.586, 37.85]], "species": ["C", "C", "C", "C", "C", "C", "C", "C", "C", "W", "W", "W", "W", "W", "W", "W", "W", "W", "C", "C", "C", "C", "C", "O", "O", "O", "O", "Ga", "Ga", "Ga", "Ga", "O", "O", "O", "Ga", "O", "Ga", "Ga", "Ga", "O", "O", "O", "O", "O", "O", "O", "O", "Ga", "Ga", "Ga", "Ga", "O", "O", "O", "O", "Ga", "Ga", "Ga", "Ga", "O", "O", "O", "O", "O", "O", "O", "O", "Ga", "Ga", "Ga", "Ga", "O", "O", "O", "O", "Ga", "Ga", "Ga", "Ga", "O", "O", "O", "O", "O", "O", "O", "O", "Ga", "Ga", "Ga", "Ga", "O", "O", "O", "O", "Ga", "Ga", "Ga", "Ga", "O", "O", "O", "O", "O", "O", "O", "O", "Ga", "Ga", "Ga", "Ga", "O", "O", "O", "O", "Ga", "Ga", "Ga", "Ga", "O", "O", "O", "O", "O", "O", "O", "O", "Ga", "Ga", "Ga", "Ga", "O", "O", "O", "O", "Ga", "Ga", "Ga", "Ga", "O", "O", "O", "O", "O", "O", "O", "O", "Ga", "Ga", "Ga", "Ga", "O", "O", "O", "O", "Ga", "Ga", "Ga", "Ga", "O", "O", "O", "O", "O", "O", "O", "O", "Ga", "Ga", "Ga", "Ga", "O", "O", "O", "O", "Ga", "Ga", "Ga", "Ga", "O", "O", "O", "O", "W", "W", "W", "W", "W", "W", "W", "W", "W", "C", "C", "C", "C", "C", "C", "C", "C", "C", "W", "W", "W", "W", "W", "W", "W", "W", "W", "C", "C", "C", "C", "C", "C", "C", "C", "C", "W", "W", "W", "W", "W", "W", "W", "W", "W", "C", "C", "C", "C", "C", "C", "C", "C", "C", "W", "W", "W", "W", "W", "W", "W", "W", "W", "C", "C", "C", "C", "C", "C", "C", "C", "C", "W", "W", "W", "W", "W", "W", "W", "W", "W"], "cartesian_positions_angstrom": [[-12.744, 2.414, -14.532], [-6.32, 3.755, -14.436], [-3.44, 3.127, -14.448], [-9.847, 1.683, -14.448], [-9.191, 4.433, -14.411], [-12.062, 5.141, -14.424], [-2.779, 5.839, -14.414], [-4.132, 0.379, -14.374], [-7.001, 1.023, -14.332], [-12.371, 3.706, -12.862], [-6.588, 2.462, -12.8], [-9.539, 3.041, -12.811], [-3.092, 4.487, -12.78], [-3.79, 1.774, -12.755], [-0.967, 1.057, -12.734], [-5.998, 5.19, -12.696], [-10.242, 0.278, -12.683], [-8.932, 5.817, -12.637], [-11.343, 1.999, -12.355], [-1.982, 2.846, -12.086], [-7.736, 4.084, -12.041], [-4.825, 3.537, -12.047], [-10.651, 4.62, -12.044], [-4.163, 0.347, -11.148], [-1.344, 0.078, -10.939], [-7.487, 0.145, -10.662], [-10.545, 0.172, -10.671], [-10.701, 3.488, -10.198], [-7.664, 3.448, -10.161], [-4.579, 3.289, -10.12], [-1.566, 3.257, -10.116], [-9.173, 2.418, -9.876], [-6.167, 2.324, -9.912], [-12.133, 2.39, -9.704], [-2.947, 0.415, -9.598], [-3.087, 2.312, -9.604], [-12.07, 0.453, -9.528], [-9.098, 0.496, -9.481], [-6.163, 0.508, -9.343], [-4.569, 4.716, -8.922], [-1.528, 4.68, -8.899], [-7.558, 4.73, -8.831], [-10.609, 4.726, -8.798], [-4.583, 0.615, -8.184], [-1.5, 0.592, -8.177], [-10.629, 0.608, -8.097], [-7.631, 0.646, -8.069], [-6.073, 4.858, -7.42], [-3.016, 4.848, -7.419], [-12.146, 4.849, -7.403], [-9.143, 4.849, -7.374], [-6.06, 2.935, -7.176], [-9.125, 2.948, -7.123], [-12.162, 2.95, -7.072], [-3.031, 2.952, -7.059], [-1.516, 1.928, -6.811], [-4.544, 1.943, -6.809], [-10.644, 1.95, -6.793], [-7.598, 2.002, -6.765], [-1.518, 5.226, -6.279], [-10.64, 5.233, -6.251], [-7.595, 5.203, -6.276], [-4.557, 5.216, -6.296], [-10.63, 1.48, -5.035], [-7.589, 1.487, -5.033], [-4.564, 1.469, -5.05], [-1.523, 1.459, -5.046], [-1.519, 4.751, -4.484], [-10.634, 4.751, -4.484], [-7.596, 4.751, -4.484], [-4.557, 4.751, -4.484], [-12.153, 3.757, -4.196], [-9.115, 3.757, -4.196], [-6.076, 3.757, -4.196], [-3.038, 3.757, -4.196], [-12.153, 1.848, -3.866], [-9.115, 1.848, -3.866], [-6.076, 1.848, -3.866], [-3.038, 1.848, -3.866], [-1.519, 6.085, -3.178], [-10.634, 6.085, -3.178], [-7.596, 6.085, -3.178], [-4.557, 6.085, -3.178], [-10.634, 2.013, -2.462], [-7.596, 2.013, -2.462], [-4.557, 2.013, -2.462], [-1.519, 2.013, -2.462], [-10.634, 0.123, -1.775], [-7.596, 0.123, -1.775], [-4.557, 0.123, -1.775], [-1.519, 0.123, -1.775], [-12.153, 4.341, -1.445], [-9.115, 4.341, -1.445], [-6.076, 4.341, -1.445], [-3.038, 4.341, -1.445], [-10.634, 3.348, -1.156], [-7.596, 3.348, -1.156], [-4.557, 3.348, -1.156], [-1.519, 3.348, -1.156], [-12.153, 0.476, -0.616], [-9.115, 0.476, -0.616], [-6.076, 0.476, -0.616], [-3.038, 0.476, -0.616], [-10.634, 2.88, 0.616], [-7.596, 2.88, 0.616], [-4.557, 2.88, 0.616], [-1.519, 2.88, 0.616], [-12.153, 0.008, 1.156], [-9.115, 0.008, 1.156], [-6.076, 0.008, 1.156], [-3.038, 0.008, 1.156], [-12.153, 5.143, 1.445], [-9.115, 5.143, 1.445], [-6.076, 5.143, 1.445], [-3.038, 5.143, 1.445], [-12.153, 3.233, 1.775], [-9.115, 3.233, 1.775], [-6.076, 3.233, 1.775], [-3.038, 3.233, 1.775], [-12.153, 1.343, 2.462], [-9.115, 1.343, 2.462], [-6.076, 1.343, 2.462], [-3.038, 1.343, 2.462], [-10.634, 3.399, 3.178], [-7.596, 3.399, 3.178], [-4.557, 3.399, 3.178], [-1.519, 3.399, 3.178], [-10.634, 1.509, 3.866], [-7.596, 1.509, 3.866], [-4.557, 1.509, 3.866], [-1.519, 1.509, 3.866], [-12.153, 5.727, 4.196], [-9.115, 5.727, 4.196], [-6.076, 5.727, 4.196], [-3.038, 5.727, 4.196], [-10.634, 4.734, 4.484], [-7.596, 4.734, 4.484], [-4.557, 4.734, 4.484], [-1.519, 4.734, 4.484], [-12.167, 1.873, 5.029], [-9.116, 1.893, 5.033], [-6.068, 1.896, 5.039], [-3.027, 1.872, 5.052], [-10.638, 4.253, 6.26], [-7.592, 4.268, 6.267], [-4.534, 4.299, 6.301], [-1.545, 4.298, 6.288], [-12.149, 1.358, 6.765], [-3.028, 1.369, 6.798], [-6.072, 1.422, 6.8], [-9.116, 1.422, 6.794], [-10.623, 0.391, 7.028], [-4.56, 0.407, 7.075], [-7.595, 0.431, 7.068], [-1.512, 0.424, 7.253], [-9.12, 4.673, 7.377], [-12.157, 4.633, 7.394], [-6.081, 4.645, 7.405], [-3.026, 4.63, 7.48], [-12.186, 2.718, 8.05], [-9.114, 2.8, 8.095], [-6.06, 2.772, 8.129], [-3.006, 2.678, 8.175], [-10.636, 4.805, 8.821], [-7.588, 4.812, 8.839], [-1.509, 4.704, 8.914], [-4.508, 4.706, 8.929], [-10.651, 2.926, 9.344], [-1.505, 2.713, 9.432], [-7.612, 2.988, 9.467], [-4.575, 2.806, 9.49], [-10.567, 1.059, 9.575], [-7.621, 1.124, 9.664], [-4.583, 0.928, 9.693], [-1.425, 0.865, 10.189], [-10.578, 6.161, 10.181], [-7.663, 6.153, 10.194], [-13.39, 5.999, 10.226], [-4.632, 5.961, 10.3], [-12.156, 3.105, 10.591], [-9.082, 3.483, 10.846], [-6.11, 3.131, 10.887], [-3.151, 2.772, 10.912], [-8.7, 5.203, 12.414], [-5.8, 4.587, 12.446], [-12.231, 3.239, 12.498], [-0.785, 0.472, 12.515], [-6.468, 1.829, 12.52], [-2.946, 3.954, 12.536], [-3.601, 1.207, 12.551], [-9.36, 2.462, 12.551], [-11.578, 5.942, 12.571], [-5.381, 0.134, 13.268], [-7.584, 3.546, 13.275], [-8.224, 0.796, 13.283], [-1.832, 2.221, 13.302], [-10.485, 4.21, 13.296], [-4.718, 2.895, 13.299], [-11.17, 1.521, 13.31], [-4.065, 5.609, 13.329], [-13.344, 4.915, 13.36], [-7.253, 4.907, 14.957], [-5.06, 1.51, 14.972], [-7.922, 2.183, 14.972], [-10.117, 5.583, 14.982], [-4.392, 4.239, 14.989], [-2.192, 0.844, 14.995], [-10.803, 2.87, 14.998], [-1.521, 3.558, 15.018], [-11.484, 0.156, 15.021], [-3.297, 2.531, 15.843], [-6.161, 3.208, 15.826], [-9.02, 3.89, 15.825], [-11.896, 4.576, 15.848], [-2.622, 5.266, 15.854], [-5.488, 5.936, 15.834], [-6.827, 0.477, 15.822], [-9.696, 1.16, 15.836], [-12.577, 1.85, 15.85], [-12.236, 3.214, 17.535], [-2.955, 3.894, 17.534], [-5.82, 4.571, 17.521], [-8.684, 5.251, 17.516], [-11.557, 5.936, 17.528], [-0.76, 0.491, 17.538], [-3.627, 1.168, 17.527], [-6.492, 1.846, 17.516], [-9.36, 2.53, 17.52], [-1.858, 2.189, 18.379], [-4.724, 2.867, 18.37], [-7.59, 3.546, 18.36], [-10.461, 4.23, 18.365], [-13.336, 4.913, 18.379], [-4.051, 5.591, 18.377], [-5.395, 0.142, 18.363], [-8.264, 0.825, 18.358], [-11.138, 1.509, 18.37], [-10.804, 2.874, 20.05], [-1.521, 3.553, 20.067], [-4.384, 4.228, 20.064], [-7.248, 4.908, 20.049], [-10.126, 5.595, 20.047], [-11.48, 0.149, 20.06], [-2.192, 0.826, 20.066], [-5.054, 1.502, 20.052], [-7.928, 2.188, 20.042], [-12.577, 1.85, 20.906], [-3.289, 2.526, 20.912], [-6.154, 3.204, 20.894], [-9.028, 3.895, 20.886], [-11.904, 4.575, 20.902], [-2.617, 5.249, 20.917], [-5.473, 5.922, 20.903], [-6.827, 0.477, 20.881], [-9.71, 1.168, 20.88], [-9.377, 2.544, 22.563], [-12.24, 3.227, 22.599], [-2.954, 3.89, 22.629], [-5.808, 4.553, 22.61], [-8.691, 5.244, 22.574], [-11.569, 5.944, 22.591], [-0.753, 0.485, 22.605], [-3.616, 1.149, 22.597], [-6.487, 1.834, 22.557]]}, "structure_relaxed_in_r2scan": {"lattice_angstrom": [[-1.519, 6.128, 0.0], [-12.153, 0.0, 0.0], [4.529, -1.42, 37.78]], "species": ["C", "C", "C", "C", "C", "C", "C", "C", "C", "W", "W", "W", "W", "W", "W", "W", "W", "W", "C", "C", "C", "C", "C", "O", "O", "O", "O", "Ga", "Ga", "Ga", "Ga", "O", "O", "O", "Ga", "O", "Ga", "Ga", "Ga", "O", "O", "O", "O", "O", "O", "O", "O", "Ga", "Ga", "Ga", "Ga", "O", "O", "O", "O", "Ga", "Ga", "Ga", "Ga", "O", "O", "O", "O", "O", "O", "O", "O", "Ga", "Ga", "Ga", "Ga", "O", "O", "O", "O", "Ga", "Ga", "Ga", "Ga", "O", "O", "O", "O", "O", "O", "O", "O", "Ga", "Ga", "Ga", "Ga", "O", "O", "O", "O", "Ga", "Ga", "Ga", "Ga", "O", "O", "O", "O", "O", "O", "O", "O", "Ga", "Ga", "Ga", "Ga", "O", "O", "O", "O", "Ga", "Ga", "Ga", "Ga", "O", "O", "O", "O", "O", "O", "O", "O", "Ga", "Ga", "Ga", "Ga", "O", "O", "O", "O", "Ga", "Ga", "Ga", "Ga", "O", "O", "O", "O", "O", "O", "O", "O", "Ga", "Ga", "Ga", "Ga", "O", "O", "O", "O", "Ga", "Ga", "Ga", "Ga", "O", "O", "O", "O", "O", "O", "O", "O", "Ga", "Ga", "Ga", "Ga", "O", "O", "O", "O", "Ga", "Ga", "Ga", "Ga", "O", "O", "O", "O", "W", "W", "W", "W", "W", "W", "W", "W", "W", "C", "C", "C", "C", "C", "C", "C", "C", "C", "W", "W", "W", "W", "W", "W", "W", "W", "W", "C", "C", "C", "C", "C", "C", "C", "C", "C", "W", "W", "W", "W", "W", "W", "W", "W", "W", "C", "C", "C", "C", "C", "C", "C", "C", "C", "W", "W", "W", "W", "W", "W", "W", "W", "W", "C", "C", "C", "C", "C", "C", "C", "C", "C", "W", "W", "W", "W", "W", "W", "W", "W", "W"], "cartesian_positions_angstrom": [[-12.812, 2.286, -14.489], [-6.387, 3.681, -14.393], [-3.501, 3.007, -14.409], [-9.921, 1.58, -14.383], [-9.262, 4.337, -14.384], [-12.125, 5.016, -14.404], [-2.836, 5.728, -14.39], [-4.199, 0.284, -14.353], [-7.073, 0.934, -14.299], [-12.428, 3.556, -12.837], [-6.656, 2.395, -12.785], [-9.553, 2.947, -12.776], [-3.158, 4.368, -12.798], [-3.875, 1.651, -12.748], [-1.042, 0.921, -12.707], [-6.048, 5.151, -12.694], [-10.335, 0.17, -12.688], [-8.993, 5.742, -12.631], [-11.4, 1.9, -12.291], [-2.035, 2.794, -12.036], [-7.8, 4.01, -12.015], [-4.882, 3.496, -12.017], [-10.728, 4.514, -12.0], [-4.426, 0.227, -10.878], [-1.409, 0.132, -10.782], [-7.526, 0.116, -10.666], [-10.581, 0.132, -10.634], [-10.786, 3.532, -10.168], [-7.715, 3.434, -10.128], [-4.639, 3.29, -10.077], [-1.64, 3.238, -10.068], [-9.258, 2.421, -9.987], [-6.22, 2.326, -9.894], [-12.184, 2.413, -9.657], [-2.98, 0.401, -9.57], [-3.154, 2.3, -9.563], [-12.098, 0.475, -9.508], [-9.094, 0.513, -9.5], [-6.041, 0.461, -9.515], [-4.569, 4.698, -8.842], [-1.544, 4.684, -8.85], [-7.576, 4.725, -8.808], [-10.63, 4.744, -8.758], [-4.603, 0.595, -8.117], [-1.519, 0.595, -8.117], [-10.64, 0.627, -8.084], [-7.619, 0.654, -8.113], [-6.078, 4.869, -7.401], [-3.025, 4.854, -7.41], [-12.15, 4.871, -7.402], [-9.13, 4.891, -7.403], [-6.061, 2.95, -7.128], [-9.114, 2.963, -7.137], [-12.162, 2.972, -7.02], [-3.032, 2.96, -7.008], [-1.515, 1.94, -6.8], [-4.548, 1.945, -6.81], [-10.637, 1.978, -6.8], [-7.593, 1.983, -6.803], [-1.518, 5.238, -6.256], [-10.631, 5.243, -6.238], [-7.602, 5.219, -6.254], [-4.557, 5.23, -6.262], [-10.628, 1.502, -5.024], [-7.593, 1.512, -5.031], [-4.563, 1.485, -5.028], [-1.519, 1.474, -5.019], [-1.519, 4.751, -4.484], [-10.634, 4.751, -4.484], [-7.596, 4.751, -4.484], [-4.557, 4.751, -4.484], [-12.153, 3.757, -4.196], [-9.115, 3.757, -4.196], [-6.076, 3.757, -4.196], [-3.038, 3.757, -4.196], [-12.153, 1.848, -3.866], [-9.115, 1.848, -3.866], [-6.076, 1.848, -3.866], [-3.038, 1.848, -3.866], [-1.519, 6.085, -3.178], [-10.634, 6.085, -3.178], [-7.596, 6.085, -3.178], [-4.557, 6.085, -3.178], [-10.634, 2.013, -2.462], [-7.596, 2.013, -2.462], [-4.557, 2.013, -2.462], [-1.519, 2.013, -2.462], [-10.634, 0.123, -1.775], [-7.596, 0.123, -1.775], [-4.557, 0.123, -1.775], [-1.519, 0.123, -1.775], [-12.153, 4.341, -1.445], [-9.115, 4.341, -1.445], [-6.076, 4.341, -1.445], [-3.038, 4.341, -1.445], [-10.634, 3.348, -1.156], [-7.596, 3.348, -1.156], [-4.557, 3.348, -1.156], [-1.519, 3.348, -1.156], [-12.153, 0.476, -0.616], [-9.115, 0.476, -0.616], [-6.076, 0.476, -0.616], [-3.038, 0.476, -0.616], [-10.634, 2.88, 0.616], [-7.596, 2.88, 0.616], [-4.557, 2.88, 0.616], [-1.519, 2.88, 0.616], [-12.153, 0.008, 1.156], [-9.115, 0.008, 1.156], [-6.076, 0.008, 1.156], [-3.038, 0.008, 1.156], [-12.153, 5.143, 1.445], [-9.115, 5.143, 1.445], [-6.076, 5.143, 1.445], [-3.038, 5.143, 1.445], [-12.153, 3.233, 1.775], [-9.115, 3.233, 1.775], [-6.076, 3.233, 1.775], [-3.038, 3.233, 1.775], [-12.153, 1.343, 2.462], [-9.115, 1.343, 2.462], [-6.076, 1.343, 2.462], [-3.038, 1.343, 2.462], [-10.634, 3.399, 3.178], [-7.596, 3.399, 3.178], [-4.557, 3.399, 3.178], [-1.519, 3.399, 3.178], [-10.634, 1.509, 3.866], [-7.596, 1.509, 3.866], [-4.557, 1.509, 3.866], [-1.519, 1.509, 3.866], [-12.153, 5.727, 4.196], [-9.115, 5.727, 4.196], [-6.076, 5.727, 4.196], [-3.038, 5.727, 4.196], [-10.634, 4.734, 4.484], [-7.596, 4.734, 4.484], [-4.557, 4.734, 4.484], [-1.519, 4.734, 4.484], [-12.164, 1.859, 5.016], [-9.114, 1.872, 5.022], [-6.069, 1.87, 5.032], [-3.034, 1.855, 5.033], [-10.632, 4.239, 6.244], [-7.588, 4.264, 6.256], [-4.546, 4.284, 6.276], [-1.536, 4.269, 6.264], [-12.146, 1.348, 6.769], [-3.033, 1.355, 6.79], [-6.078, 1.403, 6.809], [-9.118, 1.392, 6.797], [-10.625, 0.363, 6.986], [-4.562, 0.399, 7.09], [-7.594, 0.401, 7.038], [-1.515, 0.385, 7.14], [-9.122, 4.642, 7.395], [-12.148, 4.608, 7.408], [-6.077, 4.628, 7.418], [-3.026, 4.606, 7.454], [-12.175, 2.702, 8.043], [-9.103, 2.767, 8.074], [-6.051, 2.754, 8.116], [-3.031, 2.68, 8.124], [-10.639, 4.764, 8.807], [-7.574, 4.795, 8.821], [-1.506, 4.682, 8.866], [-4.519, 4.708, 8.885], [-10.629, 2.873, 9.371], [-1.534, 2.726, 9.408], [-7.61, 2.957, 9.475], [-4.578, 2.822, 9.492], [-10.573, 0.998, 9.558], [-7.584, 1.094, 9.65], [-4.552, 0.959, 9.783], [-1.455, 0.873, 9.911], [-10.57, 6.16, 10.204], [-7.627, 6.136, 10.216], [-13.464, 5.997, 10.223], [-4.541, 5.97, 10.292], [-12.175, 2.997, 10.609], [-9.111, 3.406, 10.762], [-6.112, 3.173, 10.862], [-3.113, 2.874, 10.844], [-8.726, 5.299, 12.448], [-5.812, 4.644, 12.449], [-12.215, 3.351, 12.476], [-0.776, 0.498, 12.545], [-6.482, 1.871, 12.516], [-2.948, 4.016, 12.506], [-3.6, 1.223, 12.522], [-9.364, 2.5, 12.528], [-11.572, 6.018, 12.587], [-5.388, 0.185, 13.288], [-7.597, 3.601, 13.265], [-8.235, 0.86, 13.329], [-1.843, 2.274, 13.286], [-10.477, 4.262, 13.323], [-4.726, 2.933, 13.278], [-11.174, 1.605, 13.306], [-4.064, 5.654, 13.35], [-13.347, 4.97, 13.376], [-7.255, 4.957, 14.961], [-5.061, 1.561, 14.968], [-7.925, 2.234, 14.982], [-10.125, 5.638, 15.004], [-4.396, 4.289, 14.984], [-2.199, 0.893, 15.001], [-10.807, 2.922, 15.005], [-1.527, 3.611, 15.008], [-11.493, 0.216, 15.025], [-3.301, 2.586, 15.831], [-6.162, 3.265, 15.817], [-9.024, 3.946, 15.826], [-11.907, 4.633, 15.847], [-2.633, 5.315, 15.848], [-5.493, 5.986, 15.827], [-6.824, 0.53, 15.825], [-9.7, 1.216, 15.838], [-12.586, 1.909, 15.845], [-12.242, 3.268, 17.519], [-2.959, 3.948, 17.517], [-5.822, 4.625, 17.505], [-8.685, 5.304, 17.505], [-11.563, 5.989, 17.516], [-0.766, 0.545, 17.523], [-3.633, 1.222, 17.512], [-6.494, 1.9, 17.503], [-9.365, 2.582, 17.509], [-1.863, 2.246, 18.359], [-4.728, 2.923, 18.35], [-7.59, 3.602, 18.342], [-10.463, 4.286, 18.347], [-13.341, 4.969, 18.36], [-4.056, 5.648, 18.36], [-5.397, 0.198, 18.348], [-8.264, 0.879, 18.342], [-11.142, 1.565, 18.35], [-10.805, 2.926, 20.024], [-1.526, 3.609, 20.04], [-4.392, 4.286, 20.038], [-7.252, 4.962, 20.026], [-10.126, 5.646, 20.02], [-11.484, 0.204, 20.031], [-2.199, 0.884, 20.04], [-5.06, 1.56, 20.028], [-7.928, 2.238, 20.016], [-12.578, 1.909, 20.868], [-3.296, 2.588, 20.876], [-6.159, 3.262, 20.862], [-9.028, 3.943, 20.851], [-11.906, 4.632, 20.868], [-2.621, 5.31, 20.886], [-5.483, 5.983, 20.881], [-6.831, 0.529, 20.851], [-9.707, 1.218, 20.844], [-9.368, 2.582, 22.502], [-12.235, 3.283, 22.543], [-2.959, 3.955, 22.572], [-5.819, 4.615, 22.562], [-8.7, 5.295, 22.529], [-11.574, 5.994, 22.535], [-0.762, 0.547, 22.548], [-3.628, 1.22, 22.552], [-6.49, 1.888, 22.516]]}}], "notes_on_the_results": {"notes": ["the search could add or remove atoms at the chemical potentials given, as if from a reservoir, and the interface energy includes what that gained; had the two crystals been their only source, with pure elements left over, the same cells would give 2.95 J/m², or less if those elements reacted in turn", "the valence edge is the highest level on the k-mesh, without spin–orbit coupling, so the gap and the hole barrier may be a little over this method's converged values"]}, "run_times": ["structure search with the learned potential PET-MAD, 3 runs (187 to 267 atoms): 1,037 to 1,773 s each on 16 vCPUs (AMD EPYC).", "r²SCAN relaxation (264 atoms): 1,053 s on 16 vCPUs (Intel Xeon).", "r²SCAN single point (264 atoms): 1,237 s on 16 vCPUs (AMD EPYC)."]}